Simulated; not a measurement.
{"formula": "As2Se3", "space_group": "P2_1/c", "property": "lattice thermal conductivity", "of": {"temperature_K": 300}, "method": {"name": "the phonons' Boltzmann equation with three-phonon, four-phonon and isotope scattering, and wave-like tunnelling between branches, on forces from r²SCAN+rVV10", "program": "The DFT code, phono3py 4.13 and FourPhonon 1.3, with our own scripts for the force constants", "known_error": "In our test of r²SCAN+rVV10 near 300 K on 14 crystals of layers or chains, and none of molecules, it was typically a factor of 1.4 from the measured value, and mostly too high."}, "notes": ["The conductivity is a mean over directions, for the perfect lattice as it is at 0 K, whether or not that survives to this temperature.", "The force constants were fitted to the forces in 70 randomly displaced supercells, with Born charges found by perturbation theory with r²SCAN.", "Across weak bonds the value is the least sure: in three layered crystals, other random supercells moved it by 11 to 24%, and the ratio of the best direction to the worst by up to 37%.", "The strongest bonds set the cubic forces' share, which says little of a loosely held atom.", "The carriers' medians are weighted by the heat that each mode carries, and that of the free path needn't be the product of the other two. These medians follow whichever modes still carry the heat, so more scattering can raise them.", "The carriers' speed along a direction is only its part that way, and the figures that name no direction are of the mean.", "Branches are counted from the lowest at each wavevector.", "The phonons' mesh has 325 wavevectors, and a listed mode's share of the heat is that of all its equivalent wavevectors together. The modes nearest Γ also stand for the longer waves that the mesh misses, so their shares, and those of the lowest frequencies, depend on the mesh.", "Tunnelling between branches is in the conductivity, and is left out of the shares of the heat and of the medians. Tunnelling isn't calculated again for any figure in grains, with one isotope or without four-phonon scattering.", "The grains' walls are taken to scatter every phonon.", "Wavevectors q are in the reciprocal axes of the conventional cell.", "The remaining notes are on the crystal's structure and ground state.", "The gap in r²SCAN+rVV10 is typically 20 to 30% too narrow, by our tests."], "values": {"conductivity_W_per_m_K": 1.9, "conductivity_by_axis_W_per_m_K": {"a": 1.8, "b": 0.69, "c": 3.2}, "principal_conductivities_W_per_m_K": [0.69, 1.7, 3.3], "isotopically_pure_conductivity_W_per_m_K": 1.9, "conductivity_in_100_nm_grains_W_per_m_K": 1.5, "lattice_thermal_diffusivity_mm2_per_s": 1.3, "isochoric_heat_capacity_MJ_per_m3_K": 1.51, "heat_carriers": {"median_free_path_nm": 18, "median_speed_km_per_s": 1.5, "median_lifetime_ps": 12, "percent_of_heat_capacity_that_carries_half_the_heat": 2.3}, "heat_carriers_along_the_best_direction": {"median_speed_km_per_s": 1.3, "median_lifetime_ps": 11, "percent_of_heat_capacity_that_carries_half_the_heat": 1.6}, "heat_carriers_along_the_worst_direction": {"median_speed_km_per_s": 1.0, "median_lifetime_ps": 17, "percent_of_heat_capacity_that_carries_half_the_heat": 0.4}, "frequency_below_which_heat_is_carried_cm-1": {"50%": 37, "90%": 83}, "percent_of_heat_by_frequency_cm-1": {"0 to 20": 19, "20 to 40": 36, "40 to 60": 24, "60 to 80": 10, "80 to 100": 3, "100 to 120": 1, "120 to 140": 3, "over 140": 2}, "percent_of_heat_by_branch": {"1": 15, "2": 16, "3": 11, "4": 12, "5": 6, "6": 3, "7 to 60": 38}, "modes_that_carry_the_most_heat": [{"branch": 4, "at": "q = (0, 1/5, 1/5)", "equivalent_wavevectors": 4, "frequency_cm-1": 27, "speed_km_per_s": 3.2, "lifetime_ps": 33, "percent_of_heat": 2.9}, {"branch": 3, "at": "q = (1/13, 0, 0)", "equivalent_wavevectors": 2, "frequency_cm-1": 18, "speed_km_per_s": 3.4, "lifetime_ps": 40, "percent_of_heat": 2.2}, {"branch": 4, "at": "q = (1/13, 1/5, −1/5)", "equivalent_wavevectors": 4, "frequency_cm-1": 26, "speed_km_per_s": 3.2, "lifetime_ps": 20, "percent_of_heat": 1.9}, {"branch": 2, "at": "q = (1/13, 0, 0)", "equivalent_wavevectors": 2, "frequency_cm-1": 12, "speed_km_per_s": 2.3, "lifetime_ps": 50, "percent_of_heat": 1.3}, {"branch": 1, "at": "q = (0, 1/5, 1/5)", "equivalent_wavevectors": 4, "frequency_cm-1": 14, "speed_km_per_s": 1.9, "lifetime_ps": 34, "percent_of_heat": 1.1}, {"branch": 2, "at": "q = (0, 0, 1/5)", "equivalent_wavevectors": 2, "frequency_cm-1": 13, "speed_km_per_s": 2.3, "lifetime_ps": 50, "percent_of_heat": 1.1}, {"branch": 9, "at": "q = (0, 1/5, 2/5)", "equivalent_wavevectors": 4, "frequency_cm-1": 48, "speed_km_per_s": 3.0, "lifetime_ps": 15, "percent_of_heat": 0.9}, {"branch": 1, "at": "q = (0, 0, 1/5)", "equivalent_wavevectors": 2, "frequency_cm-1": 9, "speed_km_per_s": 1.6, "lifetime_ps": 83, "percent_of_heat": 0.9}], "heat_capacity_weighted_anharmonic_linewidth_percent_of_frequency": 1.2, "cubic_forces_at_classical_thermal_displacements_percent_of_harmonic": 17, "four_phonon_percent_of_heat_carrying_phonons_scattering": 8, "tunnelling_percent_of_conductivity": 4}, "measured": ["Measured on As2Se3 (amorphous): thermal conductivity 0.205 W/(m K).", "Measured on As2Se3 (phase not stated): thermal conductivity 1.4 W/(m K) (298 K).", "Measured on As2Se3 (phase not stated): thermal conductivity 1.4 W/(m K) (polycrystal, 300 K, approximate value).", "Measured on As2Se3 (amorphous): thermal conductivity 0.24 W/(m K)."], "structure": {"cell": {"a": 4.327, "b": 10.001, "c": 12.799, "beta": 109.23}, "sites": [["As", "4e", 0.1074, 0.1756, 0.4892], ["As", "4e", 0.374, 0.1972, 0.7646], ["Se", "4e", 0.1291, 0.6195, 0.5972], ["Se", "4e", 0.3164, 0.0914, 0.3468], ["Se", "4e", 0.4409, 0.7022, 0.3782]], "relaxed_in": "r²SCAN+rVV10", "starting_structure": "a measured one from the Crystallography Open Database"}, "ground_state": {"method": "r²SCAN+rVV10", "program": "dft", "energy_above_hull_meV_per_atom": 0, "magnetic_order": "none"}, "notes_on_the_results": {"notes": ["The direction of the lowest principal value lies along b.", "The conductivity would be 10% higher without four-phonon scattering, and 2% lower in the relaxation-time approximation.", "Our own correction for the longest sound waves, which phono3py's mesh samples poorly, gives 9% of the conductivity.", "A separate calculation of its harmonic spectrum, by frozen waves, found no imaginary mode at its own wavevectors."]}, "run_times": {"this_property": ["Drawing of randomly displaced supercells: 2 s on 4 vCPUs (AMD EPYC).", "r²SCAN+rVV10 single point, 74 runs: from 15 s (60 atoms, 4 k-points) to 51 s (100 atoms, 8 k-points) on 16 vCPUs (AMD EPYC), summing to 41 min.", "r²SCAN DFPT permittivity and Born charges with their ground state (20 atoms, 45 k-points, 140-point k-mesh for the density and further k-points of its own for the field's response): 11 s on one H100 GPU.", "phono3py and FourPhonon, phonon Boltzmann transport with three-phonon scattering and randomly sampled four-phonon processes, after a fit of force constants to given forces (20 atoms, 325 three-phonon q-points): 5.4 min on 16 vCPUs (AMD EPYC).", "Together these used 12 vCPU-hours and 11 s of an H100."]}}